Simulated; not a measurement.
{"subject": "InGaZnO₄ with Ge on 25% of the Ga sites (3.1×10²¹ cm⁻³)", "series": ["Dopants on 25% of the Ga sites of InGaZnO₄ (3.1×10²¹ cm⁻³)", "Ge on Ga in InGaZnO₄"], "host": {"name": "InGaZnO₄", "space_group": "R3m", "conventional_vectors_ang": {"a": [-1.655, 2.867, 0.0], "b": [3.311, 0.0, 0.0], "c": [0.0, 0.0, -25.765]}, "about": "Its lattice was relaxed beforehand in our DFT code, with r²SCAN. It's a crystal with its Ga and Zn in separate layers. Real IGZO has those mixed, and in transistors is mostly amorphous.", "conduction_edge_at": "Γ", "valence_edge_at": "0.33 of the way from Γ to Z"}, "cell": {"about": "One neutral dopant in a periodic cell with the undoped lattice, so the dopants form an ordered array, all of them substitutional, with no pairs, clusters or compensating defects. It doesn't show whether so much can be dissolved, or how much of it would be active in a real sample. In particular, one neutral dopant can't form a negative DX centre by taking another's electron.", "formula": "Zn4In4Ga3O16Ge", "nearest_dopants_apart_ang": 6.6, "vectors_ang": [[-3.311, 5.734, 0.0], [6.621, 0.0, 0.0], [0.0, -3.823, -8.588]]}, "structure": {"method": "r²SCAN in VASP 6.6.1 (our patched build), on a k-mesh of 4×4×4, shifted off Γ, with our own optimiser. PBEsol first relaxed 6 starts with no symmetry in a cell of 63 atoms: the dopant on its site, with its neighbours moved out or in, with a bond broken in either of two ways, and shaken. r²SCAN then relaxed the lowest few there, each with the symmetry that it nearly had, and the best once more with no symmetry and a bond stretched. The lowest, and up to three others that might be lower at this concentration, were then relaxed in this cell. A form with less symmetry is taken only if it's lower by about 0.03 eV. In r²SCAN, a dopant whose valence differs from the replaced atom's began with a moment, and unless one is given lost it, or was lower without it. A hybrid's own relaxation, which wasn't run, might trap a carrier that this leaves free.", "site": "Ga site, beside 5 O", "point_group": "3m", "keeps_the_site's_symmetry": true, "dopant's_move_ang": 0.0, "bonds_ang": ["O 1.841", "O 1.841", "O 1.841", "O 1.901", "O 1.925"], "the_replaced_atom's_bonds_ang": ["O 1.911", "O 1.911", "O 1.911", "O 1.954", "O 1.971"], "atoms_near_the_dopant_ang": ["Ge 0.000 0.000 0.000", "O -1.595 0.921 -0.020", "O 1.595 0.921 -0.020", "O 0.000 -1.841 -0.020", "O 0.000 0.000 1.901", "O 0.000 0.000 -1.925", "Zn -1.667 0.962 -2.559", "Zn 1.667 0.962 -2.559", "Zn 0.000 -1.924 -2.559"]}, "lattice_strain": {"method": "r²SCAN in VASP 6.6.1 (our patched build): the doped cell's stress, less the undoped cell's and corrected for the plane waves' cutoff and the forces left on its atoms, over the host's stiffness. This is the strain that would free the cell, to first order, averaged over the dopant's orientations. It includes the free carriers' own effect. The bands below are at the undoped lattice, and the gap's further change is the undoped host's under this strain, in r²SCAN.", "known_error": "Against measured lattices, for 17 dopants in Si, Ge, diamond, GaAs, GaSb and two oxides, the median error in the strain over the dopants' density was 0.25 Å³, or 9%, with every sign right, which passed our check. In those oxides, Nb's in SrTiO₃ was 1% too large, and Sn's in In₂O₃ 37% too small. It has no layered host.", "mean_linear_strain_percent": 0.364, "by_axis_percent": {"across c": 0.519, "along c": 0.053}, "linear_strain_over_the_dopants'_density_ang3": 1.19, "gap's_further_change_eV": -0.034}, "bands": {"method": "Each method is a self-consistent run in VASP 6.6.1 (our patched build) on the structure above, with a Gaussian smearing of 0.08 eV and no spin–orbit coupling. Our own script unfolds its orbitals by projecting them on the host's Bloch states. A doped cell's band edge is where most of the weight of the host's edge state has gone, so the dopant's own states may lie in the gap beyond it. Where the dopant splits degenerate states, an edge or valley is the mean of those that fold onto one k-point of the cell. Changes are from the same cell with no dopant, and an edge's own shift is against the mean potential at the cores of the host's atoms beyond the dopant's neighbours. A share on an atom is that of the weight within all the atoms' spheres. Carriers count as free where over half of their orbital (or 35%, if that gives a whole number of them) lies on the host's few states nearest the edge, or nearly all on its nearest dozen, and the edge itself holds some. Two filled orbitals that share one such state evenly count as one. The plane waves reach 430 eV, with the PAW files Ga_d_GW, Ge_d_GW, In_d_GW, O_GW and Zn_GW. The undoped host's Fermi surface for that many carriers comes from fine k-meshes of its primitive cell, in the same method, at 0 K, and gives the rigid bands' values. The unfolded band's shift and slope at 2 pairs of k-points then give the values with the dopant, and those with the same carriers in a uniform background in its place. Those points lie away from the array's Bragg planes, on HSE06's surface for the nearest of 0.5, 1, 2 or 3 carriers in the cell. An ordered array also slows an orbital just by mixing in the host's states that it folds nearby, as a random alloy wouldn't. So the slope is divided by that which the same mixture of up to 14 of the nearest would have in the rigid bands. The Fermi level and the edges keep the array's repulsion between those states, except among nearly level ones, whose mean is taken. The optical mass is ne²/ε₀ωp², with ωp unscreened, so a measured plasma edge lies lower by about √ε∞. It has no enhancement by phonons. None of these functionals has the carriers' dynamical screening, which narrows a real doped crystal's gap, and only the hybrid has part of their exchange. The absorption edge is the lowest vertical transition that the carriers don't block, whether or not it's allowed, with no excitons or band tails. The band that holds no carriers is taken to shift as its edge does. The array folds host states near the conduction edge onto each other, and the dopant's self-consistent potential mixes them. The scattering potential is the root-mean-square matrix element between those that first become nearly level, about 2.69 eV from the edge and 1.12 Å⁻¹ apart, times the cell's volume. Where a second band is nearly level at the same wavevector, the mean includes the element with it too, which may be zero by symmetry. In the Born approximation the rate of scattering between them goes as its square. It isn't a mobility, and says nothing of scattering between other states. It's left out where the dopant mixes them strongly with further levels.", "known_error": "The masses missed our check against measured plasma energies: for 10 pairs of host and dopant, HSE06's median error was 32%, and the meta-GGAs' 19 to 34%. In HSE06, Mo in In₂O₃ got no mass, and counts as a miss. P in Ge was within 1%, Sn in In₂O₃ about 10% too light, C in GaAs 45% too heavy, and Nb in SrTiO₃ 65% too light. Two labs' masses for Al in ZnO themselves differ by a factor of 1.8. The rise of the absorption edge, or of the Fermi level over the valence edge, missed our check: for 10 donors in oxides and GaN, HSE06's was always above the measured one, by a median of 0.24 eV, or 82%, and the meta-GGAs' by 0.23 to 0.29 eV. It had the right order in 39 of the 41 pairs of one lab's samples that differ by over 0.05 eV. The gap's narrowing by carriers missed our check: for Si in β-Ga₂O₃ and Zn in GaAs, HSE06 gave only about 12% of that inferred from measurements, and the meta-GGAs about 5%. In our tests on F in ZnO and Al in Si, a cutoff of 620 eV with finer grids moved the meta-GGAs' change of gap, Fermi level and mass by at most 1%. For Al in 54 atoms of Si, a finer k-mesh moved HSE06's by 3%, 1% and under 1%. The array's shape matters. For 147 dopants in two shapes of cell, scaled to one concentration, r²SCAN's change of gap differed by a median of 0.012 eV (28% of it), and for one in ten by over 0.04 eV, or more than its own size. Between two shapes of cell, for 120 donors and acceptors in r²SCAN, the dopant's effect on the Fermi level differed by a median of 0.006 eV (2% of its depth), and for one in ten by over 0.04 eV (9%). Its effect on the mass differed by under 4% of the mass for nine in ten. ", "HSE06, a screened hybrid": {"k_mesh": "3×3×3, through Γ", "spin": "It was run without spin.", "outcome": "Each dopant gives 1 free electron to the host's conduction band, or 3.1×10²¹ cm⁻³.", "undoped_gap_eV": 2.996, "gap_change_eV": -0.423, "conduction_edge": {"shift_eV": -0.559, "weight_kept_percent": 97, "on_the_dopant_percent": 8.6}, "valence_edge": {"shift_eV": -0.136, "weight_kept_percent": 96, "on_the_dopant_percent": 0.1}, "free_electrons": {"with_the_dopant": {"fermi_level_above_the_conduction_edge_eV": 2.076, "fermi_level_above_the_valence_edge_eV": 4.65, "absorption_edge's_rise_eV": 1.656, "optical_mass_in_electron_masses": 0.604, "unscreened_plasma_energy_eV": 2.65}, "undoped_in_a_uniform_background": {"gap_change_eV": -0.244, "fermi_level_above_the_conduction_edge_eV": 2.116, "absorption_edge's_rise_eV": 1.874, "optical_mass_in_electron_masses": 0.607, "unscreened_plasma_energy_eV": 2.64}, "undoped_with_rigid_bands": {"fermi_level_above_the_conduction_edge_eV": 2.006, "absorption_edge's_rise_eV": 2.008, "optical_mass_in_electron_masses": 0.634, "optical_mass_by_axis": {"across c": 0.532}, "unscreened_plasma_energy_eV": 2.58, "states_at_the_fermi_level_per_eV_cm3": 3.2e+21}}, "band_at_the_fermi_surface": {"slope_over_the_undoped_band's": 1.05, "at_each_pair_of_k_points": [1.05, 1.05], "with_only_the_seven_nearest_put_down_to_the_array": 1.04, "with_the_array's_own_slowing": 1.01, "weight_kept_percent": 93, "on_the_dopant_percent": 10.0, "mostly_in_its_shell": "s", "on_the_replaced_atom_when_undoped_percent": 4.3}, "scattering_potential_for_electrons_eV_ang3": 65.0, "notes": ["The dopant's effect on the Fermi level's depth is uncertain, as another method's note shows."]}, "r²SCAN, a meta-GGA": {"k_mesh": "6×6×6, shifted off Γ", "spin": "It was run without spin.", "outcome": "Each dopant gives 1 free electron to the host's conduction band, or 3.1×10²¹ cm⁻³.", "undoped_gap_eV": 1.748, "gap_change_eV": -0.178, "conduction_edge": {"shift_eV": -0.306, "weight_kept_percent": 97, "on_the_dopant_percent": 7.8}, "valence_edge": {"shift_eV": -0.128, "weight_kept_percent": 98, "on_the_dopant_percent": 0.2}, "free_electrons": {"with_the_dopant": {"fermi_level_above_the_conduction_edge_eV": 1.955, "fermi_level_above_the_valence_edge_eV": 3.526, "absorption_edge's_rise_eV": 1.779, "optical_mass_in_electron_masses": 0.653, "unscreened_plasma_energy_eV": 2.55}, "undoped_in_a_uniform_background": {"gap_change_eV": -0.003, "fermi_level_above_the_conduction_edge_eV": 1.997, "absorption_edge's_rise_eV": 1.996, "optical_mass_in_electron_masses": 0.653, "unscreened_plasma_energy_eV": 2.55}, "undoped_with_rigid_bands": {"fermi_level_above_the_conduction_edge_eV": 1.979, "absorption_edge's_rise_eV": 1.981, "optical_mass_in_electron_masses": 0.655, "optical_mass_by_axis": {"across c": 0.56}, "unscreened_plasma_energy_eV": 2.54, "states_at_the_fermi_level_per_eV_cm3": 3.4e+21}}, "band_at_the_fermi_surface": {"slope_over_the_undoped_band's": 1.0, "at_each_pair_of_k_points": [1.0, 1.01], "with_only_the_seven_nearest_put_down_to_the_array": 1.0, "with_the_array's_own_slowing": 0.96, "weight_kept_percent": 93, "on_the_dopant_percent": 9.6, "mostly_in_its_shell": "s", "on_the_replaced_atom_when_undoped_percent": 4.3}, "scattering_potential_for_electrons_eV_ang3": 61.0, "notes": ["The dopant's effect on the Fermi level's depth is uncertain. Against the uniform background it's -0.04 eV by the sampled k-points, but -0.00 eV by the two cells' own k-meshes, of a depth of 1.96 eV."]}, "TASK, a meta-GGA made for band gaps": {"k_mesh": "6×6×6, shifted off Γ", "spin": "It was run without spin.", "outcome": "Each dopant gives 1 free electron to the host's conduction band, or 3.1×10²¹ cm⁻³.", "undoped_gap_eV": 2.669, "gap_change_eV": -0.277, "conduction_edge": {"shift_eV": -0.413, "weight_kept_percent": 96, "on_the_dopant_percent": 9.5}, "valence_edge": {"shift_eV": -0.136, "weight_kept_percent": 99, "on_the_dopant_percent": 0.1}, "free_electrons": {"with_the_dopant": {"fermi_level_above_the_conduction_edge_eV": 1.882, "fermi_level_above_the_valence_edge_eV": 4.275, "absorption_edge's_rise_eV": 1.608, "optical_mass_in_electron_masses": 0.641, "unscreened_plasma_energy_eV": 2.57}, "undoped_in_a_uniform_background": {"gap_change_eV": -0.074, "fermi_level_above_the_conduction_edge_eV": 1.933, "absorption_edge's_rise_eV": 1.862, "optical_mass_in_electron_masses": 0.646, "unscreened_plasma_energy_eV": 2.56}, "undoped_with_rigid_bands": {"fermi_level_above_the_conduction_edge_eV": 1.899, "absorption_edge's_rise_eV": 1.901, "optical_mass_in_electron_masses": 0.652, "optical_mass_by_axis": {"across c": 0.548}, "unscreened_plasma_energy_eV": 2.55, "states_at_the_fermi_level_per_eV_cm3": 3.3e+21}}, "band_at_the_fermi_surface": {"slope_over_the_undoped_band's": 1.02, "at_each_pair_of_k_points": [1.01, 1.02], "with_only_the_seven_nearest_put_down_to_the_array": 1.01, "with_the_array's_own_slowing": 0.96, "weight_kept_percent": 91, "on_the_dopant_percent": 12.0, "mostly_in_its_shell": "s", "on_the_replaced_atom_when_undoped_percent": 4.8}, "scattering_potential_for_electrons_eV_ang3": 73.0, "notes": ["The dopant's effect on the Fermi level's depth is uncertain. Against the uniform background it's -0.05 eV by the sampled k-points, but -0.00 eV by the two cells' own k-meshes, of a depth of 1.88 eV."]}, "LAK, a meta-GGA made for gaps and bonding": {"k_mesh": "6×6×6, shifted off Γ", "spin": "It was run without spin.", "outcome": "Each dopant gives 1 free electron to the host's conduction band, or 3.1×10²¹ cm⁻³.", "undoped_gap_eV": 1.981, "gap_change_eV": -0.149, "conduction_edge": {"shift_eV": -0.282, "weight_kept_percent": 97, "on_the_dopant_percent": 8.1}, "valence_edge": {"shift_eV": -0.132, "weight_kept_percent": 98, "on_the_dopant_percent": 0.1}, "free_electrons": {"with_the_dopant": {"fermi_level_above_the_conduction_edge_eV": 1.924, "fermi_level_above_the_valence_edge_eV": 3.756, "absorption_edge's_rise_eV": 1.777, "optical_mass_in_electron_masses": 0.64, "unscreened_plasma_energy_eV": 2.57}, "undoped_in_a_uniform_background": {"gap_change_eV": 0.034, "fermi_level_above_the_conduction_edge_eV": 1.961, "absorption_edge's_rise_eV": 1.998, "optical_mass_in_electron_masses": 0.641, "unscreened_plasma_energy_eV": 2.57}, "undoped_with_rigid_bands": {"fermi_level_above_the_conduction_edge_eV": 1.952, "absorption_edge's_rise_eV": 1.954, "optical_mass_in_electron_masses": 0.642, "optical_mass_by_axis": {"across c": 0.554}, "unscreened_plasma_energy_eV": 2.57, "states_at_the_fermi_level_per_eV_cm3": 3.4e+21}}, "band_at_the_fermi_surface": {"slope_over_the_undoped_band's": 1.0, "at_each_pair_of_k_points": [1.0, 1.0], "with_only_the_seven_nearest_put_down_to_the_array": 1.0, "with_the_array's_own_slowing": 0.96, "weight_kept_percent": 93, "on_the_dopant_percent": 9.6, "mostly_in_its_shell": "s", "on_the_replaced_atom_when_undoped_percent": 4.5}, "scattering_potential_for_electrons_eV_ang3": 59.0, "notes": ["The dopant's effect on the Fermi level's depth is uncertain. Against the uniform background it's -0.04 eV by the sampled k-points, but +0.00 eV by the two cells' own k-meshes, of a depth of 1.92 eV."]}}, "run_times": ["PBEsol relaxation of a doped cell in VASP, 6 runs (63 atoms): 187 to 1,026 s each on 8 vCPUs (AMD EPYC).", "r²SCAN relaxation of a doped cell in VASP, 3 runs (63 atoms): 1,679 to 3,682 s each on 32 vCPUs (AMD EPYC, Intel Xeon).", "r²SCAN relaxation of a doped cell in VASP (28 atoms): 729 s on 8 vCPUs (Intel Xeon).", "r²SCAN bands of the doped cell in VASP (28 atoms): 486 s on 16 vCPUs (AMD EPYC).", "r²SCAN stress of the doped cell in VASP (28 atoms): 875 s on 16 vCPUs (AMD EPYC).", "r²SCAN stress of the undoped cell in VASP (28 atoms): 1,023 s on 16 vCPUs (AMD EPYC).", "r²SCAN bands of the undoped cell in VASP (28 atoms): 681 s on 16 vCPUs (AMD EPYC).", "r²SCAN bands of the undoped cell with carriers in a uniform background in VASP (28 atoms): 618 s on 16 vCPUs (AMD EPYC).", "TASK bands of the doped cell in VASP (28 atoms): 842 s on 16 vCPUs (Intel Xeon).", "TASK bands of the undoped cell in VASP (28 atoms): 800 s on 16 vCPUs (Intel Xeon).", "TASK bands of the undoped cell with carriers in a uniform background in VASP (28 atoms): 610 s on 16 vCPUs (AMD EPYC).", "LAK bands of the doped cell in VASP (28 atoms): 694 s on 16 vCPUs (AMD EPYC).", "LAK bands of the undoped cell in VASP (28 atoms): 643 s on 16 vCPUs (AMD EPYC).", "LAK bands of the undoped cell with carriers in a uniform background in VASP (28 atoms): 654 s on 16 vCPUs (AMD EPYC).", "HSE06 bands of the doped cell in VASP (28 atoms): 2,668 s on 32 vCPUs (AMD EPYC).", "HSE06 bands of the undoped cell in VASP (28 atoms): 2,366 s on 32 vCPUs (AMD EPYC).", "HSE06 bands of the undoped cell with carriers in a uniform background in VASP (28 atoms): 2,464 s on 32 vCPUs (AMD EPYC)."]}